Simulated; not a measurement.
{"material": "amorphous Si₀.₇Hf₀.₃O₂ on InSb", "family": "amorphous insulators on silicon, germanium and other cubic channels", "design": {"channel": "InSb", "host": "Si", "guest": "Hf", "share": 0.3, "nitrogen": 0}, "what": "one periodic stack of amorphous Si₀.₇Hf₀.₃O₂ and InSb(001), with two interfaces", "formula": "Hf19In48O140Sb40Si45", "method": "A stack is periodic, with two abrupt interfaces on InSb(001), and has no native oxide, interlayer, hydrogen or fixed charge. Both of the channel's faces end in In. The insulator has just enough extra anions to take the electrons of the faces' cut bonds. The insulator was melted and quenched between the faces by the learned potential PET-MAD, with every mass set to 25 u, under restraints that keep the channel whole, its back bonds free of anions, the anions apart and the film unpolarised. Then r²SCAN relaxed it for up to about eight steps at one k-point, with the channel's inner planes held, and lined up the two sides by the potentials at their atoms. The insulator's edges are medians over 6 cells of the glass alone, which PET-MAD quenched and r²SCAN relaxed. They are from PBE0 with 1/ε∞ of exact exchange, in one snapshot of PET-MAD's zero-point and 300 K vibrations. The channel's edges are HSE06's at r²SCAN's lattice, with the valence edge raised as spin–orbit coupling raises r²SCAN's. The code is our DFT code, but for the channel's lattice and spin–orbit shift and the glass's ε∞, which are VASP's.", "check_against_measurements": {"summary": "This method failed its check, against internal photoemission from one group on 12 channels and photoemission from seven groups on silicon. Between channels, a change in the insulator's conduction edge over the channel's valence edge was 0.68 eV off (root mean square), where 0.5 was allowed and predicting no change gives 0.70. A change of insulator was 0.69 eV off for electrons, against 0.64, and 0.87 for holes, against 0.92. Without silica, both were about twice as far off as predicting no change. Against internal photoemission, the conduction edges of insulators other than silica lay 0.5 eV too low on silicon, on average, and 0.5 eV too high on germanium. Barriers for holes were 0.7 eV too high on average, and Al₂O₃'s and HfO₂'s on silicon 0.9 to 2.3 eV too high. Nine of the alloy channels weren't compared, SiGe among them. The channel's gap, which the barrier for electrons subtracts, is unchecked, as are the density, the permittivity and the bonds.", "properties": {}}, "caveats": ["The potential feels no long-range field, and it sets where the ions near the interface end up, and so the interface's dipole. Melting eight pairs again in r²SCAN moved their mean barriers by up to 0.7 eV, and the standard errors leave that out.", "A stack has a gap if r²SCAN gives it over 0.3 eV at its one k-point. The others are averaged in, and the mean is unsound if they are the majority.", "By our own rule, a cell is partly crystallised if its cations' strongest Bragg peak is over half a perfect crystal's. Glassy ones have 0.15 to 0.4 of it, and some lie between.", "The hybrid's gaps of these glasses can miss those of real films by about 2 eV either way. Silica's is 9.9 eV against a measured 8.9 (Afanas'ev and Stesmans, 2000)."], "caution": "Some of these results are doubtful; see the notes after them.", "this_stack": {"electron_barrier_ev": 4.562, "hole_barrier_ev": 3.867, "r2scan_gap_at_one_k_point_ev": 0.985}, "mean_of_all_stacks": {"electron_barrier_ev": 4.576, "hole_barrier_ev": 3.854, "percent_with_a_gap": 80.0}, "partly_crystallised": false, "strongest_bragg_peak_of_the_cations": 0.107, "mean_atom_of_the_channel_faces": {"bonds_to_insulator_anions": 2.312, "bonds_to_insulator_cations": 0.312, "bonds_along_the_face": 0.0, "share_with_under_four_bonds": 0.0}, "largest_force_left_ev_angstrom": 0.33, "quench_ps": 13.8, "structure_from_learned_potential": {"lattice_angstrom": [[13.113, 0.0, 0.0], [0.0, 13.113, 0.0], [0.0, 0.0, 36.151]], "sites_fractional": [["In", 0.9409, 0.9974, 0.4673], ["In", 0.3275, 0.2671, 0.472], ["In", 0.0336, 0.5127, 0.439], ["In", 0.2111, 0.7477, 0.4355], ["In", 0.4744, 0.9871, 0.4554], ["In", 0.8005, 0.2927, 0.4467], ["In", 0.5051, 0.5018, 0.4475], ["In", 0.7153, 0.7149, 0.4372], ["Sb", 0.1591, 0.3611, 0.4123], ["Sb", 0.3736, 0.1309, 0.4108], ["Sb", 0.1023, 0.9067, 0.406], ["Sb", 0.3704, 0.6263, 0.4066], ["Sb", 0.6345, 0.3766, 0.4053], ["Sb", 0.8764, 0.1234, 0.4083], ["Sb", 0.6122, 0.8795, 0.4078], ["Sb", 0.8802, 0.623, 0.4005], ["In", 0.013, 0.2549, 0.3653], ["In", 0.2493, 0.003, 0.363], ["In", 0.0065, 0.7597, 0.3616], ["In", 0.2493, 0.4963, 0.3619], ["In", 0.502, 0.2493, 0.3637], ["In", 0.7479, 0.0001, 0.3629], ["In", 0.4973, 0.7495, 0.3617], ["In", 0.7509, 0.5, 0.3595], ["Sb", 0.125, 0.125, 0.3174], ["Sb", 0.375, 0.375, 0.3174], ["Sb", 0.125, 0.625, 0.3174], ["Sb", 0.375, 0.875, 0.3174], ["Sb", 0.625, 0.125, 0.3174], ["Sb", 0.875, 0.375, 0.3174], ["Sb", 0.625, 0.625, 0.3174], ["Sb", 0.875, 0.875, 0.3174], ["In", 0.0, 0.0, 0.272], ["In", 0.25, 0.25, 0.272], ["In", 0.0, 0.5, 0.272], ["In", 0.25, 0.75, 0.272], ["In", 0.5, 0.0, 0.272], ["In", 0.75, 0.25, 0.272], ["In", 0.5, 0.5, 0.272], ["In", 0.75, 0.75, 0.272], ["Sb", 0.125, 0.375, 0.2267], ["Sb", 0.375, 0.125, 0.2267], ["Sb", 0.125, 0.875, 0.2267], ["Sb", 0.375, 0.625, 0.2267], ["Sb", 0.625, 0.375, 0.2267], ["Sb", 0.875, 0.125, 0.2267], ["Sb", 0.625, 0.875, 0.2267], ["Sb", 0.875, 0.625, 0.2267], ["In", 0.0, 0.25, 0.1814], ["In", 0.25, 0.0, 0.1814], ["In", 0.0, 0.75, 0.1814], ["In", 0.25, 0.5, 0.1814], ["In", 0.5, 0.25, 0.1814], ["In", 0.75, 0.0, 0.1814], ["In", 0.5, 0.75, 0.1814], ["In", 0.75, 0.5, 0.1814], ["Sb", 0.125, 0.125, 0.136], ["Sb", 0.375, 0.375, 0.136], ["Sb", 0.125, 0.625, 0.136], ["Sb", 0.375, 0.875, 0.136], ["Sb", 0.625, 0.125, 0.136], ["Sb", 0.875, 0.375, 0.136], ["Sb", 0.625, 0.625, 0.136], ["Sb", 0.875, 0.875, 0.136], ["In", 0.0079, 0.991, 0.0916], ["In", 0.2578, 0.2461, 0.0906], ["In", 0.9999, 0.4998, 0.0922], ["In", 0.2486, 0.7564, 0.09], ["In", 0.5038, 0.9944, 0.0902], ["In", 0.7589, 0.2411, 0.0933], ["In", 0.4886, 0.5093, 0.0926], ["In", 0.7515, 0.748, 0.0906], ["Sb", 0.1421, 0.3916, 0.0506], ["Sb", 0.3738, 0.1152, 0.0442], ["Sb", 0.1353, 0.8871, 0.0411], ["Sb", 0.3774, 0.6363, 0.0451], ["Sb", 0.6207, 0.37, 0.0558], ["Sb", 0.8865, 0.1202, 0.0499], ["Sb", 0.6368, 0.877, 0.0451], ["Sb", 0.8722, 0.616, 0.0451], ["In", 0.0235, 0.2505, 0.0142], ["In", 0.2281, 0.0418, 0.9904], ["In", 0.0174, 0.7346, 0.0077], ["In", 0.2252, 0.5439, 0.0024], ["In", 0.537, 0.2212, 0.0116], ["In", 0.7655, 0.0052, 0.0017], ["In", 0.5066, 0.7575, 0.0012], ["In", 0.7721, 0.4452, 0.0117], ["O", 0.028, 0.0246, 0.7025], ["O", 0.1451, 0.0794, 0.5553], ["O", 0.1975, 0.2701, 0.5925], ["O", 0.7272, 0.3545, 0.9617], ["O", 0.9269, 0.0719, 0.5572], ["Si", 0.7909, 0.8747, 0.8353], ["O", 0.9661, 0.7618, 0.9535], ["O", 0.8821, 0.8558, 0.8059], ["Si", 0.7218, 0.7528, 0.5832], ["O", 0.3337, 0.9448, 0.8484], ["Si", 0.3477, 0.6051, 0.534], ["O", 0.3357, 0.5255, 0.6769], ["O", 0.2096, 0.5924, 0.8346], ["O", 0.9037, 0.1888, 0.7137], ["O", 0.2342, 0.7817, 0.6167], ["O", 0.9712, 0.1434, 0.8482], ["O", 0.8308, 0.8833, 0.8775], ["O", 0.7728, 0.2148, 0.6479], ["O", 0.9403, 0.7399, 0.7485], ["O", 0.2748, 0.1271, 0.6589], ["Si", 0.5772, 0.0982, 0.9486], ["O", 0.4401, 0.3815, 0.4778], ["O", 0.1282, 0.6502, 0.9762], ["O", 0.3004, 0.2472, 0.9533], ["Si", 0.4088, 0.6131, 0.6706], ["Si", 0.6607, 0.7275, 0.9322], ["Si", 0.7198, 0.3133, 0.6674], ["O", 0.7686, 0.6658, 0.92], ["O", 0.2081, 0.7656, 0.8763], ["Hf", 0.8663, 0.3741, 0.5958], ["Hf", 0.1572, 0.2623, 0.9369], ["O", 0.3167, 0.8484, 0.5532], ["O", 0.6034, 0.7534, 0.8941], ["O", 0.1104, 0.7833, 0.6763], ["O", 0.5505, 0.1891, 0.6089], ["O", 0.4972, 0.95, 0.697], ["O", 0.9075, 0.7963, 0.6635], ["O", 0.6465, 0.0842, 0.6782], ["Hf", 0.0623, 0.7382, 0.5057], ["O", 0.0683, 0.2572, 0.5374], ["O", 0.2977, 0.4718, 0.9594], ["O", 0.2975, 0.992, 0.9384], ["O", 0.5191, 0.5999, 0.6503], ["O", 0.3806, 0.6506, 0.8692], ["Hf", 0.49, 0.8335, 0.6625], ["O", 0.8498, 0.5411, 0.503], ["O", 0.2515, 0.529, 0.5231], ["O", 0.459, 0.148, 0.6867], ["Si", 0.6357, 0.39, 0.9342], ["Si", 0.8883, 0.218, 0.8739], ["O", 0.5353, 0.9923, 0.8611], ["Si", 0.6258, 0.6664, 0.6518], ["O", 0.6931, 0.8018, 0.8312], ["O", 0.8616, 0.5204, 0.6074], ["Si", 0.2505, 0.5045, 0.8055], ["O", 0.5476, 0.094, 0.4862], ["O", 0.1206, 0.4391, 0.5671], ["Hf", 0.9905, 0.7034, 0.697], ["O", 0.7409, 0.0447, 0.613], ["Si", 0.8995, 0.4522, 0.8494], ["Si", 0.2653, 0.4816, 0.9162], ["Si", 0.1504, 0.2918, 0.8002], ["O", 0.4042, 0.2867, 0.6405], ["O", 0.642, 0.1042, 0.9877], ["O", 0.6249, 0.6023, 0.467], ["Si", 0.9884, 0.6482, 0.844], ["Hf", 0.8577, 0.0999, 0.8013], ["O", 0.8005, 0.213, 0.775], ["Si", 0.7798, 0.5444, 0.9108], ["Si", 0.4941, 0.0844, 0.5968], ["O", 0.4927, 0.8128, 0.8382], ["O", 0.4474, 0.5344, 0.5308], ["Si", 0.0934, 0.3202, 0.5762], ["O", 0.0003, 0.5245, 0.8509], ["O", 0.8644, 0.9668, 0.9606], ["O", 0.5061, 0.1995, 0.9542], ["O", 0.7908, 0.1752, 0.8519], ["Si", 0.9183, 0.8078, 0.6197], ["O", 0.1288, 0.949, 0.6319], ["Hf", 0.7938, 0.9994, 0.5636], ["O", 0.1576, 0.1946, 0.8282], ["O", 0.7172, 0.5878, 0.6566], ["O", 0.1289, 0.0084, 0.8613], ["O", 0.0998, 0.6386, 0.5438], ["O", 0.6357, 0.7401, 0.6156], ["Si", 0.1284, 0.5134, 0.7369], ["O", 0.3123, 0.2824, 0.7039], ["O", 0.6353, 0.3112, 0.8995], ["O", 0.0957, 0.6541, 0.4609], ["O", 0.035, 0.3307, 0.9587], ["O", 0.7158, 0.0964, 0.5315], ["Si", 0.5282, 0.0525, 0.6755], ["O", 0.3512, 0.7005, 0.5045], ["O", 0.9114, 0.3936, 0.5442], ["Hf", 0.4818, 0.3863, 0.5355], ["O", 0.7154, 0.8288, 0.9492], ["O", 0.0279, 0.3075, 0.7925], ["O", 0.0442, 0.098, 0.4873], ["O", 0.5073, 0.3794, 0.5891], ["O", 0.8332, 0.9365, 0.5064], ["O", 0.8653, 0.4901, 0.9366], ["Hf", 0.127, 0.0911, 0.668], ["O", 0.589, 0.2013, 0.8396], ["O", 0.7217, 0.8614, 0.5633], ["Si", 0.6957, 0.3182, 0.5332], ["Hf", 0.4655, 0.5313, 0.8497], ["O", 0.5456, 0.404, 0.8455], ["Si", 0.8285, 0.2658, 0.7347], ["Si", 0.9366, 0.7479, 0.7921], ["O", 0.1263, 0.1585, 0.9814], ["O", 0.8915, 0.0323, 0.7555], ["O", 0.954, 0.828, 0.4699], ["O", 0.2089, 0.2614, 0.7634], ["Hf", 0.8876, 0.3404, 0.9462], ["Si", 0.3584, 0.21, 0.672], ["Si", 0.1975, 0.2922, 0.7196], ["Si", 0.9271, 0.4442, 0.505], ["Si", 0.9596, 0.4022, 0.7756], ["O", 0.8329, 0.734, 0.6015], ["O", 0.1927, 0.8177, 0.4968], ["O", 0.9094, 0.5812, 0.6771], ["O", 0.9082, 0.9232, 0.602], ["O", 0.2264, 0.1768, 0.5059], ["Hf", 0.2265, 0.9196, 0.8882], ["O", 0.9227, 0.391, 0.4641], ["O", 0.149, 0.405, 0.7171], ["O", 0.6652, 0.5033, 0.9194], ["Si", 0.8266, 0.5341, 0.6502], ["O", 0.8795, 0.6647, 0.8208], ["O", 0.3753, 0.4573, 0.8959], ["O", 0.1372, 0.8639, 0.9299], ["O", 0.7549, 0.9963, 0.8246], ["O", 0.3958, 0.7304, 0.6828], ["Si", 0.3315, 0.7762, 0.59], ["O", 0.0004, 0.6961, 0.8849], ["Hf", 0.7089, 0.5797, 0.5128], ["Hf", 0.0297, 0.022, 0.5916], ["Hf", 0.8553, 0.8485, 0.9305], ["O", 0.4296, 0.8129, 0.6123], ["O", 0.5105, 0.0074, 0.6321], ["O", 0.3763, 0.8929, 0.4829], ["O", 0.8351, 0.0348, 0.6796], ["O", 0.6053, 0.336, 0.6533], ["O", 0.5045, 0.9989, 0.9494], ["O", 0.9336, 0.7688, 0.5339], ["O", 0.3391, 0.6579, 0.5745], ["O", 0.8834, 0.3358, 0.0017], ["O", 0.0493, 0.4847, 0.5024], ["O", 0.8748, 0.426, 0.8074], ["O", 0.3724, 0.5006, 0.8103], ["O", 0.0343, 0.1262, 0.628], ["O", 0.1892, 0.3892, 0.9074], ["O", 0.7704, 0.29, 0.5009], ["O", 0.6924, 0.6575, 0.5565], ["Si", 0.0982, 0.1267, 0.858], ["Hf", 0.412, 0.3231, 0.9312], ["Si", 0.13, 0.8226, 0.6353], ["O", 0.6061, 0.7538, 0.6824], ["Si", 0.5982, 0.1186, 0.5252], ["O", 0.8815, 0.2071, 0.9179], ["O", 0.1983, 0.3957, 0.8173], ["Si", 0.2611, 0.656, 0.8677], ["O", 0.5765, 0.6297, 0.8375], ["Si", 0.4453, 0.908, 0.8606], ["Si", 0.8613, 0.816, 0.5021], ["O", 0.2238, 0.5377, 0.7643], ["O", 0.7381, 0.3164, 0.5746], ["O", 0.002, 0.3178, 0.6054], ["O", 0.3963, 0.8493, 0.9775], ["O", 0.0997, 0.6045, 0.711], ["O", 0.588, 0.2488, 0.5306], ["O", 0.0374, 0.7822, 0.6081], ["O", 0.4468, 0.2613, 0.8844], ["Si", 0.7506, 0.0912, 0.6534], ["O", 0.6543, 0.0939, 0.9144], ["Si", 0.9164, 0.0646, 0.7119], ["O", 0.539, 0.0531, 0.5571], ["O", 0.2163, 0.5961, 0.9067], ["O", 0.5281, 0.3972, 0.9557], ["O", 0.8066, 0.513, 0.8689], ["O", 0.7995, 0.4053, 0.6547], ["O", 0.6421, 0.434, 0.5247], ["O", 0.5894, 0.6772, 0.9629], ["O", 0.0317, 0.4963, 0.7663], ["O", 0.123, 0.2136, 0.6995], ["Hf", 0.2806, 0.1815, 0.5623], ["Hf", 0.1011, 0.7222, 0.925], ["Si", 0.3141, 0.8204, 0.5098], ["Si", 0.5926, 0.7459, 0.8491], ["Si", 0.1316, 0.523, 0.5353], ["Hf", 0.6538, 0.0831, 0.8605], ["O", 0.7696, 0.7376, 0.4912], ["O", 0.3703, 0.2802, 0.5351], ["O", 0.3734, 0.0979, 0.5901], ["O", 0.412, 0.8704, 0.9036], ["O", 0.7266, 0.2967, 0.7118], ["Si", 0.5172, 0.3022, 0.6235], ["O", 0.1086, 0.1734, 0.8985], ["Si", 0.1072, 0.1497, 0.519], ["O", 0.9155, 0.3422, 0.872], ["Si", 0.5531, 0.2958, 0.8648], ["Si", 0.406, 0.9268, 0.9438], ["O", 0.8925, 0.369, 0.7408], ["O", 0.0472, 0.7225, 0.8135]]}, "structure_after_r2scan": {"lattice_angstrom": [[13.113, 0.0, 0.0], [0.0, 13.113, 0.0], [0.0, 0.0, 36.151]], "sites_fractional": [["In", 0.9058, 0.0148, 0.4842], ["In", 0.31, 0.2791, 0.4697], ["In", 0.0286, 0.5224, 0.442], ["In", 0.2261, 0.7375, 0.4406], ["In", 0.4572, 0.9868, 0.4567], ["In", 0.7988, 0.2846, 0.4476], ["In", 0.5036, 0.4922, 0.4427], ["In", 0.7051, 0.7125, 0.4322], ["Sb", 0.1508, 0.3669, 0.4144], ["Sb", 0.3638, 0.1332, 0.4111], ["Sb", 0.114, 0.9, 0.4119], ["Sb", 0.3711, 0.6192, 0.4041], ["Sb", 0.6381, 0.3687, 0.404], ["Sb", 0.8753, 0.111, 0.4128], ["Sb", 0.6023, 0.8832, 0.4084], ["Sb", 0.8798, 0.627, 0.3998], ["In", 0.0072, 0.2479, 0.368], ["In", 0.2463, 0.9985, 0.3635], ["In", 0.013, 0.766, 0.3629], ["In", 0.2442, 0.4921, 0.3611], ["In", 0.4987, 0.2441, 0.364], ["In", 0.746, 0.0003, 0.3642], ["In", 0.4957, 0.7498, 0.3611], ["In", 0.7515, 0.4992, 0.3595], ["Sb", 0.125, 0.125, 0.3174], ["Sb", 0.375, 0.375, 0.3174], ["Sb", 0.125, 0.625, 0.3174], ["Sb", 0.375, 0.875, 0.3174], ["Sb", 0.625, 0.125, 0.3174], ["Sb", 0.875, 0.375, 0.3174], ["Sb", 0.625, 0.625, 0.3174], ["Sb", 0.875, 0.875, 0.3174], ["In", 0.0, 0.0, 0.272], ["In", 0.25, 0.25, 0.272], ["In", 0.0, 0.5, 0.272], ["In", 0.25, 0.75, 0.272], ["In", 0.5, 0.0, 0.272], ["In", 0.75, 0.25, 0.272], ["In", 0.5, 0.5, 0.272], ["In", 0.75, 0.75, 0.272], ["Sb", 0.125, 0.375, 0.2267], ["Sb", 0.375, 0.125, 0.2267], ["Sb", 0.125, 0.875, 0.2267], ["Sb", 0.375, 0.625, 0.2267], ["Sb", 0.625, 0.375, 0.2267], ["Sb", 0.875, 0.125, 0.2267], ["Sb", 0.625, 0.875, 0.2267], ["Sb", 0.875, 0.625, 0.2267], ["In", 0.0, 0.25, 0.1814], ["In", 0.25, 0.0, 0.1814], ["In", 0.0, 0.75, 0.1814], ["In", 0.25, 0.5, 0.1814], ["In", 0.5, 0.25, 0.1814], ["In", 0.75, 0.0, 0.1814], ["In", 0.5, 0.75, 0.1814], ["In", 0.75, 0.5, 0.1814], ["Sb", 0.125, 0.125, 0.136], ["Sb", 0.375, 0.375, 0.136], ["Sb", 0.125, 0.625, 0.136], ["Sb", 0.375, 0.875, 0.136], ["Sb", 0.625, 0.125, 0.136], ["Sb", 0.875, 0.375, 0.136], ["Sb", 0.625, 0.625, 0.136], ["Sb", 0.875, 0.875, 0.136], ["In", 0.0021, 0.9966, 0.0907], ["In", 0.2567, 0.2469, 0.0898], ["In", 0.9996, 0.4998, 0.0913], ["In", 0.2479, 0.7572, 0.0893], ["In", 0.498, 0.9985, 0.0894], ["In", 0.7567, 0.2433, 0.0932], ["In", 0.4856, 0.5128, 0.0921], ["In", 0.7481, 0.7513, 0.0903], ["Sb", 0.1407, 0.3915, 0.0474], ["Sb", 0.3579, 0.1064, 0.0416], ["Sb", 0.1252, 0.8835, 0.04], ["Sb", 0.3742, 0.6387, 0.0425], ["Sb", 0.613, 0.3683, 0.0557], ["Sb", 0.8806, 0.1237, 0.0468], ["Sb", 0.6317, 0.8806, 0.044], ["Sb", 0.8651, 0.6145, 0.0447], ["In", 0.0207, 0.2499, 0.0104], ["In", 0.2081, 0.0247, 0.9851], ["In", 0.0055, 0.7323, 0.0054], ["In", 0.2198, 0.5475, 0.9993], ["In", 0.5209, 0.219, 0.0142], ["In", 0.7535, 0.0113, 0.9991], ["In", 0.498, 0.768, 0.9988], ["In", 0.7632, 0.4444, 0.0117], ["O", 0.0077, 0.042, 0.6975], ["O", 0.124, 0.089, 0.5515], ["O", 0.177, 0.2748, 0.5933], ["O", 0.7255, 0.37, 0.9591], ["O", 0.908, 0.0426, 0.5445], ["Si", 0.779, 0.8874, 0.8331], ["O", 0.9542, 0.7645, 0.9518], ["O", 0.8706, 0.8712, 0.8034], ["Si", 0.6955, 0.7426, 0.583], ["O", 0.3261, 0.9449, 0.8546], ["Si", 0.3243, 0.6096, 0.5324], ["O", 0.3152, 0.5056, 0.6855], ["O", 0.1918, 0.5994, 0.831], ["O", 0.8797, 0.2005, 0.7117], ["O", 0.2072, 0.7838, 0.6127], ["O", 0.961, 0.159, 0.8477], ["O", 0.8228, 0.8909, 0.8747], ["O", 0.7424, 0.2151, 0.6482], ["O", 0.9269, 0.7525, 0.7469], ["O", 0.2508, 0.1276, 0.655], ["Si", 0.5649, 0.121, 0.9478], ["O", 0.433, 0.3824, 0.4756], ["O", 0.1208, 0.6544, 0.9734], ["O", 0.2975, 0.2677, 0.9537], ["Si", 0.3863, 0.5954, 0.6811], ["Si", 0.6457, 0.7363, 0.9276], ["Si", 0.6936, 0.3153, 0.6675], ["O", 0.7669, 0.6856, 0.9215], ["O", 0.1889, 0.7747, 0.8731], ["Hf", 0.8451, 0.3831, 0.5964], ["Hf", 0.1576, 0.2668, 0.9348], ["O", 0.3267, 0.8505, 0.5573], ["O", 0.5985, 0.7306, 0.8869], ["O", 0.0879, 0.795, 0.6741], ["O", 0.5309, 0.1944, 0.6071], ["O", 0.4641, 0.9523, 0.697], ["O", 0.8842, 0.8042, 0.6626], ["O", 0.6185, 0.0767, 0.6767], ["Hf", 0.0493, 0.7498, 0.508], ["O", 0.051, 0.2689, 0.5375], ["O", 0.2959, 0.4861, 0.9545], ["O", 0.2859, 0.9878, 0.9324], ["O", 0.4903, 0.5918, 0.6568], ["O", 0.3632, 0.6666, 0.8624], ["Hf", 0.4499, 0.8193, 0.6729], ["O", 0.8332, 0.5299, 0.4947], ["O", 0.2315, 0.5302, 0.5221], ["O", 0.433, 0.1494, 0.6851], ["Si", 0.6338, 0.4112, 0.9324], ["Si", 0.8774, 0.2341, 0.8723], ["O", 0.5226, 0.0125, 0.8557], ["Si", 0.5966, 0.6571, 0.6519], ["O", 0.6843, 0.8112, 0.8276], ["O", 0.8341, 0.527, 0.6103], ["Si", 0.2307, 0.5138, 0.8006], ["O", 0.5326, 0.0946, 0.4863], ["O", 0.1022, 0.4472, 0.5686], ["Hf", 0.9686, 0.7118, 0.6957], ["O", 0.7216, 0.046, 0.6126], ["Si", 0.8878, 0.4685, 0.8469], ["Si", 0.2555, 0.4929, 0.9118], ["Si", 0.1247, 0.3006, 0.7942], ["O", 0.3809, 0.2872, 0.6376], ["O", 0.6321, 0.1134, 0.9863], ["O", 0.614, 0.6009, 0.4619], ["Si", 0.9765, 0.6605, 0.8412], ["Hf", 0.8465, 0.1108, 0.8008], ["O", 0.7814, 0.2195, 0.7745], ["Si", 0.7832, 0.5641, 0.9113], ["Si", 0.474, 0.0901, 0.5949], ["O", 0.4877, 0.8274, 0.8364], ["O", 0.4263, 0.543, 0.5269], ["Si", 0.074, 0.3286, 0.5775], ["O", 0.9916, 0.5365, 0.8457], ["O", 0.8494, 0.9642, 0.9587], ["O", 0.5063, 0.2293, 0.9556], ["O", 0.7807, 0.1889, 0.8507], ["Si", 0.8925, 0.8109, 0.6187], ["O", 0.1052, 0.9532, 0.6258], ["Hf", 0.7624, 0.9868, 0.5642], ["O", 0.1395, 0.2046, 0.8221], ["O", 0.6886, 0.5822, 0.6619], ["O", 0.11, 0.017, 0.8543], ["O", 0.0853, 0.6452, 0.5447], ["O", 0.6075, 0.7027, 0.611], ["Si", 0.1062, 0.5241, 0.7324], ["O", 0.2849, 0.2839, 0.7001], ["O", 0.6326, 0.3366, 0.8966], ["O", 0.0934, 0.6656, 0.464], ["O", 0.0341, 0.3335, 0.9563], ["O", 0.7031, 0.0956, 0.5305], ["Si", 0.4987, 0.0509, 0.6735], ["O", 0.3123, 0.7094, 0.5038], ["O", 0.8934, 0.4066, 0.5454], ["Hf", 0.4648, 0.3958, 0.5335], ["O", 0.6896, 0.8471, 0.9396], ["O", 0.0012, 0.3201, 0.79], ["O", 0.0229, 0.1208, 0.4838], ["O", 0.487, 0.3846, 0.5874], ["O", 0.7877, 0.9182, 0.5073], ["O", 0.8703, 0.5072, 0.9353], ["Hf", 0.099, 0.106, 0.6605], ["O", 0.5793, 0.2228, 0.8384], ["O", 0.6822, 0.8579, 0.5687], ["Si", 0.6788, 0.3215, 0.5322], ["Hf", 0.4476, 0.5464, 0.8428], ["O", 0.5334, 0.4234, 0.843], ["Si", 0.803, 0.2734, 0.7342], ["Si", 0.9244, 0.763, 0.7904], ["O", 0.1228, 0.1554, 0.9765], ["O", 0.8827, 0.0459, 0.7548], ["O", 0.9418, 0.8453, 0.4739], ["O", 0.168, 0.2631, 0.7554], ["Hf", 0.8869, 0.3562, 0.945], ["Si", 0.3338, 0.2109, 0.6691], ["Si", 0.1681, 0.3022, 0.7124], ["Si", 0.9138, 0.4394, 0.504], ["Si", 0.934, 0.4156, 0.7727], ["O", 0.8068, 0.7354, 0.6022], ["O", 0.1675, 0.8441, 0.5118], ["O", 0.8826, 0.5882, 0.6793], ["O", 0.8832, 0.9246, 0.5993], ["O", 0.2082, 0.1894, 0.5032], ["Hf", 0.2015, 0.929, 0.8845], ["O", 0.9231, 0.3761, 0.4653], ["O", 0.1258, 0.4168, 0.7121], ["O", 0.6693, 0.5244, 0.9199], ["Si", 0.8003, 0.5354, 0.6535], ["O", 0.8677, 0.6785, 0.8182], ["O", 0.3639, 0.4743, 0.8905], ["O", 0.12, 0.8733, 0.9281], ["O", 0.7429, 0.0092, 0.8236], ["O", 0.3733, 0.7091, 0.6973], ["Si", 0.3149, 0.7719, 0.5925], ["O", 0.9861, 0.7038, 0.8829], ["Hf", 0.6978, 0.578, 0.5075], ["Hf", 0.0103, 0.0173, 0.5851], ["Hf", 0.8386, 0.8479, 0.9272], ["O", 0.4021, 0.795, 0.6223], ["O", 0.4785, 0.0138, 0.6302], ["O", 0.3501, 0.8974, 0.4839], ["O", 0.8102, 0.0407, 0.6808], ["O", 0.5806, 0.3413, 0.6524], ["O", 0.4779, 0.0346, 0.95], ["O", 0.9116, 0.7604, 0.5333], ["O", 0.3202, 0.6579, 0.5737], ["O", 0.8826, 0.3458, 0.9998], ["O", 0.0329, 0.4905, 0.5029], ["O", 0.8539, 0.4451, 0.8054], ["O", 0.3529, 0.5087, 0.8044], ["O", 0.0044, 0.1267, 0.6186], ["O", 0.1807, 0.398, 0.9054], ["O", 0.7583, 0.2934, 0.5012], ["O", 0.6848, 0.6587, 0.5505], ["Si", 0.0881, 0.1377, 0.8541], ["Hf", 0.4073, 0.3488, 0.9319], ["Si", 0.1053, 0.8273, 0.6323], ["O", 0.5827, 0.7569, 0.6781], ["Si", 0.5849, 0.1205, 0.5251], ["O", 0.8766, 0.2233, 0.9163], ["O", 0.179, 0.4029, 0.8098], ["Si", 0.2434, 0.6663, 0.8634], ["O", 0.5552, 0.6427, 0.8249], ["Si", 0.4446, 0.9185, 0.8615], ["Si", 0.8435, 0.8094, 0.5007], ["O", 0.1995, 0.5512, 0.7602], ["O", 0.7199, 0.3236, 0.5739], ["O", 0.9808, 0.3263, 0.606], ["O", 0.3917, 0.8666, 0.9763], ["O", 0.081, 0.6144, 0.7055], ["O", 0.5733, 0.2498, 0.5297], ["O", 0.011, 0.7841, 0.6066], ["O", 0.4429, 0.2831, 0.8857], ["Si", 0.7243, 0.0913, 0.6536], ["O", 0.6363, 0.113, 0.912], ["Si", 0.8964, 0.0769, 0.7105], ["O", 0.5292, 0.0535, 0.5574], ["O", 0.2027, 0.6057, 0.9027], ["O", 0.5258, 0.4257, 0.9527], ["O", 0.8038, 0.5359, 0.8685], ["O", 0.7773, 0.4053, 0.6562], ["O", 0.6247, 0.4358, 0.522], ["O", 0.5759, 0.689, 0.9592], ["O", 0.0074, 0.5067, 0.7608], ["O", 0.0938, 0.2346, 0.6871], ["Hf", 0.26, 0.1941, 0.5598], ["Hf", 0.0873, 0.7292, 0.9233], ["Si", 0.292, 0.8333, 0.515], ["Si", 0.5828, 0.7507, 0.8427], ["Si", 0.113, 0.5292, 0.5363], ["Hf", 0.6399, 0.1021, 0.8583], ["O", 0.763, 0.725, 0.4855], ["O", 0.3487, 0.2943, 0.5327], ["O", 0.3562, 0.1066, 0.5833], ["O", 0.4451, 0.8826, 0.9053], ["O", 0.6982, 0.2982, 0.712], ["Si", 0.495, 0.3065, 0.6218], ["O", 0.1199, 0.1782, 0.894], ["Si", 0.0895, 0.1647, 0.5163], ["O", 0.9028, 0.358, 0.8688], ["Si", 0.5454, 0.3178, 0.8639], ["Si", 0.4023, 0.9407, 0.9414], ["O", 0.863, 0.3794, 0.7392], ["O", 0.0351, 0.7378, 0.8115]]}, "definitions": "The barrier for holes is the channel's valence edge less the insulator's, and that for electrons is the insulator's conduction edge less the channel's. By our own rule, the glass's valence edge passes over one filled level for every 20 anions, which in oxides usually puts it 0.2 to 0.7 eV under the highest, and with nitrogen can put it further. Its conduction edge passes over up to as many empty levels that are spread over fewer than ten atoms.", "notes_on_the_results": {"caveats": ["The channel has next to no gap in this calculation, and any that the real one has would lower the barrier for electrons."]}, "run_times": ["r²SCAN and HSE06 on the channel's crystal in our DFT code (8 atoms): 59 s on 16 vCPUs (AMD EPYC).", "melt, quench and vibrations of the glass with PET-MAD, 6 runs (111 atoms): 2,100 to 2,562 s each on 4 vCPUs (AMD EPYC).", "r²SCAN relaxation of the glass in our DFT code, 6 runs (111 atoms): 136 to 384 s each on 16 vCPUs (AMD EPYC, Intel Xeon).", "levels of the glass in our DFT code, once with HSE06 and twice with dielectric-dependent PBE0, 6 runs (111 atoms): 381 to 595 s each on 16 vCPUs (AMD EPYC, Intel Xeon).", "melt and quench of the insulator on the channel with PET-MAD, 10 runs (292 atoms): 833 to 1,866 s each on 16 vCPUs (AMD EPYC, Intel Xeon).", "r²SCAN relaxation of the stack in our DFT code, 10 runs (292 atoms): 406 to 2,003 s each on 16 vCPUs (AMD EPYC, Intel Xeon)."]}